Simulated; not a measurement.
{"formula": "Ba2RhPt3Bi4", "space_group": "P-4m2", "property": "relaxed structure and formation energy", "method": {"name": "r²SCAN+rVV10", "program": "dft"}, "notes": ["A learned potential took the relaxation's first steps, and DFT finished it. No distortion of lower symmetry was looked for, except any that an order of spins or orbitals brings, so the crystal may be unstable against one.", "The values with spin–orbit coupling rest on a further run, with no atom moved. All the others leave it out. In our tests on four compounds of Pb, formation energies lay 0.12 eV per atom below measured enthalpies on average without the coupling, and 0.03 below with it.", "The hull is built from a list of measured and predicted phases of these elements, in the same method. Most of those were relaxed by a learned potential and then loosely by DFT, which in a few left the potential's cell as it was.", "In our tests the cohesive energies of 22 transition metals missed by 0.4 eV per atom on average, and a compound carries its elements' errors in proportion.", "Without spin–orbit coupling, which lowers free atoms of Tl, Pb, Bi and Po, the cohesive energy is too high.", "The states at the Fermi level are averaged over about 0.1 eV.", "A label such as Pt1 counts that element's sites, in the structure's order.", "The formation energy is relative to bcc Ba, fcc Rh, fcc Pt and rhombohedral Bi.", "Our list of phases has no other structure of this formula, so none was compared."], "structure": {"cell": {"a": 4.903, "c": 10.718}, "sites": [["Ba", "2g", 0, 0.5, 0.2429], ["Rh", "1a", 0, 0, 0], ["Pt", "1b", 0.5, 0.5, 0], ["Pt", "2g", 0, 0.5, 0.6245], ["Bi", "1c", 0.5, 0.5, 0.5], ["Bi", "1d", 0, 0, 0.5], ["Bi", "2g", 0, 0.5, 0.8823]], "relaxed_in": "r²SCAN+rVV10", "before_relaxation": {"source": "a calculated one from the Alexandria database", "space_group": "P-4m2", "cell": {"a": 4.965, "c": 10.924}, "sites": [["Ba", "2g", 0, 0.5, 0.2408], ["Rh", "1a", 0, 0, 0], ["Pt", "1b", 0.5, 0.5, 0], ["Pt", "2g", 0, 0.5, 0.6254], ["Bi", "1c", 0.5, 0.5, 0.5], ["Bi", "1d", 0, 0, 0.5], ["Bi", "2g", 0, 0.5, 0.8823]]}}, "values": {"formation_energy_eV_per_atom": -0.631, "energy_above_hull_meV_per_atom": 22, "cohesive_energy_eV_per_atom": 4.51, "band_gap_eV": 0.0, "states_at_fermi_level_per_eV_per_atom": 0.6, "unenhanced_sommerfeld_coefficient_mJ_per_K2_per_mol_of_atoms": 1.43, "density_g_per_cm3": 11.59, "volume_Å3_per_atom": 25.77, "magnetic_order": "none", "formation_energy_with_spin_orbit_eV_per_atom": -0.555, "band_gap_with_spin_orbit_eV": 0.0, "states_at_fermi_level_with_spin_orbit_per_eV_per_atom": 0.57, "dimensions_of_bonding": 3, "is_polar": false, "nearest_neighbours_Å": {"Pt–Bi": 2.76, "Rh–Bi": 2.76, "Ba–Rh": 3.58}, "neighbours": {"Ba": "2 Rh at 3.58 Å, 6 Pt (2 at 3.58 and 4 at 3.75 Å) and 9 Bi (4 at 3.69, 4 at 3.72 and 1 at 3.86 Å)", "Rh": "4 Bi at 2.76 Å, 4 Pt at 3.47 Å and 4 Ba at 3.58 Å", "Pt1": "4 Bi at 2.76 Å, 4 Rh at 3.47 Å and 4 Ba at 3.58 Å", "Pt2": "5 Bi (1 at 2.76 and 4 at 2.79 Å) and 4 Ba at 3.75 Å", "Bi1 and Bi2": "4 Pt at 2.79 Å, 4 Bi at 3.47 Å and 4 Ba at 3.69 Å", "Bi3": "2 Rh at 2.76 Å, 3 Pt at 2.76 Å and 5 Ba (4 at 3.72 and 1 at 3.86 Å)"}, "lowest_mixture_of_other_formulas": [{"formula": "BaPt2Bi2", "space_group": "P2_1/m", "share_of_atoms": 0.75, "formation_energy_eV_per_atom": -0.691, "structure_is_by_analogy": true}, {"formula": "BaRhBi2", "space_group": "Cmcm", "share_of_atoms": 0.2, "formation_energy_eV_per_atom": -0.675, "structure_is_from": "Alexandria"}, {"formula": "Rh", "share_of_atoms": 0.05}], "energy_above_that_mixture_meV_per_atom": 22}, "notes_on_the_results": {"notes": ["No lower state came from starting with parallel or opposed spins."], "on_the_method": {"known_error": "On compounds with a large volume per atom in our tests, it missed measured formation enthalpies by 0.06 eV per atom and volumes by 1.7% on average. Its competing phases and elements may have used any of our builds. Put on one zero, their energies agreed within 0.13 meV per atom in nine of ten, but about one magnetic run in fifty ended in another state."}}, "run_times": {"relaxation_and_ground_state": ["The learned potential PET-MAD, first guess at the structure, which DFT may not use (10 atoms): 14 s on 4 vCPUs (AMD EPYC).", "r²SCAN+rVV10 single point, 7 runs (10 atoms): from 13 s (128 k-points, light settings) to 28 s (384 k-points) on 4 vCPUs (AMD EPYC), summing to 2.4 min.", "r²SCAN+rVV10 single point, 3 runs (20 atoms, spin-polarised, light settings): from 18 s (75 k-points) to 20 s (64 k-points) on 16 vCPUs (AMD EPYC), summing to 57 s.", "r²SCAN+rVV10 relaxation (10 atoms, 144 k-points, 5 steps): 16 s on 16 vCPUs (Intel Xeon).", "r²SCAN+rVV10 single point with band energies (10 atoms, 192 k-points, bands at 104 k-points): 21 s on 16 vCPUs (AMD EPYC).", "r²SCAN+rVV10 single point with density of states (10 atoms, 72 k-points, 576-point k-mesh for the density of states): 13 s on 16 vCPUs (AMD EPYC).", "r²SCAN+rVV10+SOC single point with density of states (10 atoms, 72 k-points, 576-point k-mesh for the density of states): 29 s on 16 vCPUs (AMD EPYC).", "Together these used 47 vCPU-minutes."]}}